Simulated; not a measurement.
{"formula": "CrTa2O5N", "space_group": "Cmmm", "property": "magnetic ground state among collinear orders", "method": {"name": "r²SCAN+U (U = 1 eV on Cr)", "program": "dft", "known_error": "On oxides and halides with a U in our tests, it told rightly whether a magnet has a net moment or is an antiferromagnet in 158 of 184, missed measured ordered moments by 0.3 μB on average, and gave an order to 10 of 11 that really have none. Its competing phases and elements may have used any of our builds. Put on one zero, their energies agreed within 0.13 meV per atom in nine of ten, but about one magnetic run in fifty ended in another state."}, "notes": ["The moments are spins alone, and a site's is that within a sphere whose radius is about 0.4 of its atom's shortest bond.", "A label such as Cr1 counts that element's sites, in the structure's order.", "The values with spin–orbit coupling rest on a further run, with no atom moved and the spins started along c. All the others leave it out.", "In our tests on oxides, the gap in r²SCAN with a U missed measured ones by 0.5 eV on average, and was about as often too wide as too narrow."], "caution": "Some of these results are doubtful; see the notes after them.", "structure": {"cell": {"a": 6.605, "b": 6.653, "c": 9.197}, "sites": [["Cr", "2a", 0, 0, 0], ["Cr", "2c", 0.5, 0, 0.5], ["Ta", "4k", 0, 0, 0.3434], ["Ta", "4l", 0, 0.5, 0.1679], ["O", "4i", 0, 0.3048, 0], ["O", "8n", 0, 0.3052, 0.3271], ["O", "8o", 0.1987, 0, 0.1631], ["N", "4h", 0.1968, 0, 0.5]], "relaxed_in": "r²SCAN+U (U = 1 eV on Cr)", "starting_structure": "a calculated one from the Alexandria database"}, "values": {"magnetic_order": "antiferromagnetic", "kind_of_order_is_decided_in_this_method": true, "net_moment_μB_per_formula_unit": 0.0, "site_moments_μB": {"Cr1": [2.45, -2.45], "Cr2": [2.45, -2.45]}, "with_spin_orbit": {"sizes_of_spin_moments_μB": {"Cr": 2.45}}, "without_it_on_the_same_k_points": {"sizes_of_spin_moments_μB": {"Cr": 2.45}}, "list_of_orders": [{"order": "the ground state's order (spins opposed in half of the Cr1–Cr1 pairs at 4.69 Å, half of the Cr2–Cr2 pairs at 4.69 Å and half of the Cr1–Cr2 pairs at 5.67 Å)", "energy_meV_per_magnetic_atom": -5.0}, {"order": "spins opposed in none of the Cr1–Cr1 pairs at 4.69 Å, none of the Cr2–Cr2 pairs at 4.69 Å and all of the Cr1–Cr2 pairs at 5.67 Å", "energy_meV_per_magnetic_atom": -2.5}, {"order": "spins opposed in all of the Cr1–Cr1 pairs at 4.69 Å, all of the Cr2–Cr2 pairs at 4.69 Å and half of the Cr1–Cr2 pairs at 5.67 Å", "energy_meV_per_magnetic_atom": -2.2}, {"order": "parallel spins", "energy_meV_per_magnetic_atom": 0}]}, "ground_state": {"method": "r²SCAN+U", "program": "dft", "energy_above_hull_meV_per_atom": 44}, "notes_on_the_results": {"notes": ["By their coarse meshes of k-points, the list's energies can be several meV off.", "Spins are opposed in half of the Cr1–Cr1 pairs at 4.69 Å and in half of the Cr2–Cr2 pairs at 4.69 Å. The spins form (110) layers 2.3 Å apart, two up and two down.", "This is the lowest state found from nine collinear starts. The list's distances and energies, per Cr, are from rougher runs with fewer k-points, on the structure relaxed from parallel spins. With the full k-points, and relaxed only where that promised a gain, this state lies 4.9 meV per Cr below parallel spins. Relaxing this order promised next to no gain, so its structure is the one to which the parallel start relaxed. In rougher runs, whose k-points may differ, another magnetic order lies only 2.5 meV per Cr above the one that is given, and has a gap in r²SCAN+U that is about 0.5 eV narrower. The list leaves out further states, from −1.4 up."]}}